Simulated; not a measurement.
{"formula": "La3Ag2In", "space_group": "P-3m1", "property": "magnetic ground state among collinear orders", "method": {"name": "r²SCAN", "program": "dft", "known_error": "On metals with no moment on V to Ni or in an f shell in our tests, it told rightly whether a magnet has a net moment or is an antiferromagnet in 4 of 7, gave moments to 7 of 18 that have no magnetic order, and made weak magnets' moments several times too large. Its competing phases and elements may have used any of our builds. Put on one zero, their energies agreed within 0.13 meV per atom in nine of ten, but about one magnetic run in fifty ended in another state."}, "notes": ["The moments are spins alone, and a site's is that within a sphere whose radius is about 0.4 of its atom's shortest bond.", "A label such as La1 counts that element's sites, in the structure's order.", "The polarisation is averaged over about 0.1 eV."], "caution": "Some of these results are doubtful; see the notes after them.", "structure": {"cell": {"a": 5.474, "c": 13.419}, "sites": [["La", "2c", 0, 0, 0.2422], ["La", "2d", "1/3", "2/3", 0.0741], ["La", "2d", "1/3", "2/3", 0.5808], ["Ag", "1a", 0, 0, 0], ["Ag", "1b", 0, 0, 0.5], ["Ag", "2d", "1/3", "2/3", 0.8274], ["In", "2d", "1/3", "2/3", 0.3279]], "relaxed_in": "r²SCAN", "starting_structure": "a calculated one from the Alexandria database"}, "values": {"magnetic_order": "ferromagnetic", "kind_of_order_is_decided_in_this_method": false, "net_moment_μB_per_formula_unit": 0.4, "magnetisation_T": 0.027, "site_moments_μB": {"La1": 0.06, "La3": 0.1}, "spin_polarisation_at_fermi_level_percent": 28, "list_of_orders": [{"order": "parallel spins", "energy_meV_per_magnetic_atom": 0}, {"order": "no moments", "energy_meV_per_magnetic_atom": 1.4}]}, "ground_state": {"method": "r²SCAN", "program": "dft", "energy_above_hull_meV_per_atom": 16}, "notes_on_the_results": {"notes": ["By their coarse meshes of k-points, the list's energies can be several meV off.", "The magnetic order is undecided, since the lowest states are too close to rank with confidence. One of them has no moments, and the values are for another. DFT often gives a metal weak moments that the real one lacks, so this one's may not be real.", "This is the lowest state found from eight collinear starts. The list's distances and energies, per magnetic atom, are from rougher runs with fewer k-points, on the structure relaxed from parallel spins. With the full k-points, and relaxed only where that promised a gain, the best other state lies 2.8 meV per magnetic atom higher. The atoms that count as magnetic here are 2/3 of the La."]}}